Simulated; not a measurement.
{"formula": "Co5Ni", "space_group": "Cmmm", "property": "Bader charges", "method": {"name": "r²SCAN, with Bader's analysis of the density", "program": "our DFT code", "known_error": "In our tests on over 100 crystals, our DFT code's and VASP's mean charges of an element differed by 0.01 e in the median, and by about 0.3 e at most, in perchlorates, where our DFT code's match a calculation with all the electrons."}, "notes": ["A Bader charge is not an oxidation state: in a salt it's usually smaller, and in an alloy it also counts how the atoms share the space.", "Our own script averages the atoms' charges, and gives any maximum of the density on a bond between two like atoms of a non-metal or metalloid to those atoms.", "Electrons between the atoms, as in an electride, count as an atom's unless the density has a maximum there.", "The remaining notes are on the crystal's structure and ground state.", "r²SCAN puts the magnetic metals Cr, Fe and Co too low in energy beside many of their compounds, so one that has been made can seem unstable, most of all where that element is among its competing phases.", "r²SCAN can give a metal moments that are too large, or that the real one lacks, and can choose the wrong order."], "values": {"mean_charges_e": {"Co": 0.04, "Ni": -0.22}, "mean_basin_volumes_Å3": {"Co": 10.7, "Ni": 11.0}}, "structure": {"cell": {"a": 3.504, "b": 10.471, "c": 3.518}, "sites": [["Co", "2a", 0, 0, 0], ["Co", "4i", 0, 0.3336, 0], ["Co", "4j", 0, 0.1668, 0.5], ["Ni", "2c", 0.5, 0, 0.5]], "relaxed_in": "r²SCAN", "starting_structure": "a calculated one from the Alexandria database"}, "ground_state": {"method": "r²SCAN", "program": "our DFT code", "energy_above_hull_meV_per_atom": 20, "magnetic_order": "ferromagnetic"}, "run_times": {"this_property": ["Our DFT code, r²SCAN single point with Bader charges (6 atoms, 1,344 k-points, spin-polarised): 2.0 min on 4 vCPUs (AMD EPYC)."]}}